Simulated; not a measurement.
{"formula": "C15H12BrNO", "space_group": "P2_1", "property": "spin–orbit splittings at the band edges", "method": {"name": "r²SCAN with spin–orbit coupling", "program": "dft", "known_error": "In our tests on 11 semiconductors with no atom heavier than tellurium, r²SCAN's split-off energies were typically 5% under the measured ones (in Carrier and Wei, arXiv:cond-mat/0403409), while its gaps are usually too narrow, and its spin splittings have had only one test against measurement (Sakano et al., arXiv:1205.3005)."}, "notes": ["The bands, and so the gap, were made self-consistent with spin–orbit coupling, with no atom moved.", "Coordinates of k are in the reciprocal axes of the conventional cell.", "The remaining notes are on the crystal's structure and ground state.", "In a crystal of molecules, the gap in r²SCAN+rVV10 was typically 35 to 45% narrower than by G₀W₀ in our tests."], "structure": {"cell": {"a": 7.914, "b": 4.598, "c": 16.67, "beta": 96.99}, "sites": [["C", "2a", 0.0701, 0, 0.2658], ["C", "2a", 0.0663, 0.0706, 0.5892], ["C", "2a", 0.0699, 0.5406, 0.136], ["C", "2a", 0.0811, 0.2228, 0.3296], ["C", "2a", 0.076, 0.8451, 0.6468], ["C", "2a", 0.0842, 0.3328, 0.077], ["C", "2a", 0.2096, 0.8629, 0.2465], ["C", "2a", 0.2093, 0.1828, 0.5616], ["C", "2a", 0.2153, 0.6454, 0.1839], ["C", "2a", 0.2387, 0.739, 0.6758], ["C", "2a", 0.2425, 0.2222, 0.064], ["C", "2a", 0.3747, 0.5333, 0.1711], ["C", "2a", 0.3719, 0.0757, 0.5915], ["C", "2a", 0.3834, 0.8498, 0.6489], ["C", "2a", 0.3853, 0.3247, 0.1121], ["H", "2a", 0.0287, 0.7515, 0.9595], ["H", "2a", 0.0576, 0.6588, 0.4332], ["H", "2a", 0.0553, 0.1199, 0.8547], ["H", "2a", 0.0536, 0.4501, 0.7664], ["H", "2a", 0.1992, 0.3549, 0.517], ["H", "2a", 0.2536, 0.5623, 0.7189], ["H", "2a", 0.2548, 0.0586, 0.0184], ["H", "2a", 0.331, 0.9189, 0.2808], ["H", "2a", 0.3709, 0.6119, 0.4095], ["H", "2a", 0.4885, 0.6095, 0.2077], ["H", "2a", 0.5083, 0.7651, 0.6706], ["H", "2a", 0.4928, 0.8721, 0.4671], ["O", "2a", 0.2226, 0.3035, 0.3627], ["N", "2a", 0.4858, 0.6817, 0.4363], ["Br", "2a", 0.3973, 0.6711, 0.9034]], "relaxed_in": "r²SCAN+rVV10", "starting_structure": "a measured one from the Crystallography Open Database"}, "values": {"r²SCAN_gap_without_the_coupling_eV": 2.01, "r²SCAN_gap_with_the_coupling_eV": 2.01, "valence_top_at": "near k = (0, 0.48, 0)", "conduction_bottom_at": "near k = (0, 0.42, 0)", "valence_spin_splitting_meV": 0, "conduction_spin_splitting_meV": 0}, "ground_state": {"method": "r²SCAN+rVV10", "program": "dft", "energy_above_hull_meV_per_atom": 232, "magnetic_order": "none"}, "notes_on_the_results": {"notes": ["Without the coupling, neither edge is a threefold level that lies clear of the other bands, so no split-off energy is given.", "Spins at the valence edge: the band's two branches lie within 1 meV of each other. The edge lies 0.028 Å⁻¹ from the zone-boundary point k = (0, 0.5, 0), where time reversal makes them meet, and 2.1 meV higher than the band there. That is more than the splitting, so the edge has been moved by something else, and no linear coefficient describes it.", "Spins at the conduction edge: the band's two branches lie within 1 meV of each other. The edge lies 0.114 Å⁻¹ from the zone-boundary point k = (0, 0.5, 0), where time reversal makes them meet, and 6.4 meV lower than the band there. That is more than the splitting, so the edge has been moved by something else, and no linear coefficient describes it."]}, "run_times": {"this_property": ["r²SCAN single point, 2 runs (60 atoms): 20 s (18 k-points) and 40 s (70 k-points) on 16 vCPUs (Intel Xeon).", "r²SCAN single point with band energies, 4 runs (60 atoms, 18 k-points): from 24 s (bands at 15 k-points) to 78 s (bands at 56 k-points) on 16 vCPUs (Intel Xeon), summing to 2.9 min.", "r²SCAN+SOC single point with band energies (60 atoms, 18 k-points, with a search for the band edges over many further k-points): 3.1 min on 16 vCPUs (Intel Xeon).", "Together these used 1.9 vCPU-hours."]}}